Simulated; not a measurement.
{"formula": "Ca2Ag2In", "space_group": "P4/mbm", "property": "orbital make-up of the electronic states", "method": {"name": "r²SCAN, with Löwdin's projections of the states", "program": "our DFT code", "known_error": "In our tests on 61 crystals, our DFT code and VASP agreed within 0.05 eV on a centre and 1 point on a share nine times in ten, but another choice of orbitals often changes a share by 10 to 60% of itself, and typically moves a centre by 0.1 eV, or by 0.3 for an early metal's d and 0.7 for a metal's p."}, "notes": ["Our DFT code projects the states on free atoms' orbitals, made orthogonal by Löwdin's method, and our own script averages over energy, so counts and shares are approximate.", "A shell's centre is the mean energy of the middle 80% of its filled states, over all its element's atoms, and its marks are the means around their 10% and 90% points. Its count includes its share of the bonds, so a formally empty shell has one too.", "Energies are from the Fermi level, and states are counted down to −12 eV, or −17 for In 5s and In 5p. A shell may have gaps between its marks, so its centre is a mean and needn't be a level. Weight in a distant band can pull a mark far out, and the centre too.", "Densities of states are of both spins, and are converged to about 5%, except beside narrow peaks and in dips. Those at the Fermi level are averaged over about 0.1 eV, so beside a steep edge they take in its tail.", "The rest of the states lies in shells that aren't named, such as most elements' outer s, or in no orbital, as between the atoms. Most metals' empty p shells aren't projected on, so their neighbours' counts and shares take in part of that weight.", "The empty d shell of Ca is projected on for the shares, and not for the counts.", "The d shell of Ca is wide enough to take in part of the neighbours' states, so its weight at the Fermi level can be too high.", "These states are calculated without spin–orbit coupling, which would split In 5p."], "caution": "The crystal's structure or ground state is in some doubt; see the notes after the results.", "structure": {"cell": {"a": 7.849, "c": 4.077}, "sites": [["Ca", "4g", 0.178, 0.678, 0], ["Ag", "4h", 0.3756, 0.8756, 0.5], ["In", "2b", 0, 0, 0.5]], "relaxed_in": "r²SCAN", "starting_structure": "a calculated one from the Alexandria database"}, "values": {"filled_shells": {"Ag 4d": {"electrons_per_atom": 9.9, "centre_eV": -5.18, "lower_mark_eV": -5.8, "upper_mark_eV": -4.6}, "In 5s": {"electrons_per_atom": 1.6, "centre_eV": -5.22, "lower_mark_eV": -6.7, "upper_mark_eV": -1.9}, "In 5p": {"electrons_per_atom": 3.0, "centre_eV": -1.66, "lower_mark_eV": -4.5, "upper_mark_eV": -0.2}}, "states_at_the_fermi_level_per_eV_per_atom": 0.52, "mean_states_per_eV_per_atom_in_ranges_from_the_fermi_level": {"−1.5 to 0 eV": 0.42, "−0.3 to 0 eV": 0.54, "0 to 0.3 eV": 0.43, "0 to 1.5 eV": 0.51}, "shares_at_the_fermi_level_percent": {"In 5p": 35, "Ca 3d": 34, "Ag 4d": 3, "In 5s": 1, "the rest": 27}, "states_at_the_fermi_level_per_eV_per_atom_of_its_element": {"Ca 3d": 0.44, "Ag 4d": 0.035, "In 5s": 0.038, "In 5p": 0.92}}, "ground_state": {"method": "r²SCAN", "program": "our DFT code", "energy_above_hull_meV_per_atom": 38, "magnetic_order": "none"}, "notes_on_the_results": {"notes": ["Within 1.5 eV of the Fermi level the density of states, per eV and atom and averaged over about 0.1 eV, is highest (0.74) at +0.75 eV. It stays above half of that from −0.68 to +1.28 eV. Within 1.5 eV of the Fermi level it is lowest (0.34) at the lower end of that range.", "The remaining notes are on the crystal's structure and ground state.", "The crystal lies 38 meV per atom above another structure of this formula, one built by analogy with a form of LiCa₂Ag₂, in space group C2/c."]}, "run_times": {"this_property": ["Our DFT code, r²SCAN single point with density of states, 2 runs (10 atoms, 225 k-points, 1,296-point k-mesh for the density of states): 17 to 20 s each on 16 vCPUs (AMD EPYC).", "Of these, the runs added for the analysis of the shells (methods run: r²SCAN) used 5.3 vCPU-minutes.", "Of these, the runs added for the analysis of the Fermi level (methods run: r²SCAN) used 4.5 vCPU-minutes.", "A calculation may also rest on runs that weren't added for it."]}}